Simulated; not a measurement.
{"formula": "Rb2PdICl3", "space_group": "Amm2", "property": "band gap", "method": {"name": "HSE06, without phonons or spin–orbit coupling, but for the values that name the coupling", "program": "dft", "known_error": "We have no test on such crystals, and in our tests on nine compounds of Pd, Pt or Ir without moments, none an oxide, fluoride or chloride, HSE06 missed the measured gap by 0.3 eV on average, either way."}, "notes": ["The change that spin–orbit coupling makes to the gap is from HSE06 made self-consistent with it.", "Coordinates of k are in the reciprocal axes of the conventional cell."], "structure": {"cell": {"a": 4.388, "b": 11.099, "c": 9.624}, "sites": [["Rb", "4d", 0, 0.2254, 0], ["Pd", "2b", 0.5, 0, 0.2574], ["I", "2b", 0.5, 0, 0.5272], ["Cl", "2b", 0.5, 0, 0.0107], ["Cl", "4e", 0.5, 0.2089, 0.2555]], "relaxed_in": "r²SCAN+rVV10", "starting_structure": "a calculated one, made by putting other elements into a structure from the Materials Project or the Crystallography Open Database and relaxing it with the learned potential PET-OMat"}, "values": {"band_gap_eV": 2.17, "gap_type": "direct", "valence_top_at": "zone-boundary point k = (0, 1, 0)", "conduction_bottom_at": "zone-boundary point k = (0, 1, 0)", "least_direct_gap_eV": 2.17, "band_gap_with_spin_orbit_eV": 2.06, "gap_type_with_spin_orbit": "indirect", "least_direct_gap_with_spin_orbit_eV": 2.1}, "ground_state": {"method": "r²SCAN+rVV10", "program": "dft", "energy_above_hull_meV_per_atom": 24, "band_gap_eV": 1.2, "band_gap_with_spin_orbit_eV": 1.14, "magnetic_order": "none"}, "run_times": {"this_property": ["HSE06 single point with band energies (7 atoms, 64 k-points, bands at 1 k-point): 21 s on 16 vCPUs (Intel Xeon).", "HSE06 single point (7 atoms, 16 k-points): 10 s on 16 vCPUs (Intel Xeon).", "HSE06+SOC single point (7 atoms, 16 k-points): 46 s on 16 vCPUs (Intel Xeon).", "Together these used 21 vCPU-minutes."]}}